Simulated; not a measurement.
{"formula": "Sc3Te3Se", "space_group": "I4_132", "property": "plasma frequency and Fermi velocity", "method": {"name": "r²SCAN+rVV10", "program": "The DFT code and BoltzTraP2 26.3.1", "known_error": "In our tests on 28 metals, its plasma frequencies missed the measured ones by 13% in the median and were mostly too high, most of all in the magnets Fe and FeSn, at 1.7 and 2.6 times the measured."}, "notes": ["BoltzTraP2 interpolated the bands from 47 irreducible k-points. The sums over the Fermi surface are at 300 K, without spin–orbit coupling. The plasma frequency is Drude's, unscreened. All electrons are taken to have one mean free path λ, which isn't calculated. Correlations that make electrons heavier are left out."], "values": {"plasma_frequency_eV": 2.58, "rms_fermi_velocity_1e5_m_per_s": 3.72, "resistivity_times_mean_free_path_1e-16_ohm_m2": 28.7}, "structure": {"cell": {"a": 11.378}, "sites": [["Sc", "24g", 0.125, 0.1214, 0.3714], ["Te", "24h", 0.125, 0.3781, 0.8719], ["Se", "8a", 0.125, 0.125, 0.125]], "relaxed_in": "r²SCAN+rVV10", "starting_structure": "a calculated one from the Alexandria database"}, "ground_state": {"method": "r²SCAN+rVV10", "program": "dft", "energy_above_hull_meV_per_atom": 37, "magnetic_order": "none"}, "notes_on_the_results": {"notes": ["On their own k-mesh, these sums have 0.48 states per eV and atom at the Fermi level."]}, "run_times": {"this_property": ["r²SCAN+rVV10 single point with band energies, 5 runs (28 atoms, 4×4×4 k-mesh): from 21 s (bands at 10 k-points) to 4.9 min (bands at 320 k-points) on 16 vCPUs (AMD EPYC), summing to 11 min.", "BoltzTraP2, band interpolation and Boltzmann transport, 3 runs (28 atoms, 6 bands): from 3 s (10 irreducible k-points) to 3 s (47 irreducible k-points) on 4 vCPUs (AMD EPYC), summing to 9 s.", "Together these used 2.9 vCPU-hours."]}}